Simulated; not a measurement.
{"formula": "Mg3NiO4", "space_group": "Pm-3m", "property": "phonon spectrum", "method": {"name": "harmonic phonons by finite displacements in r²SCAN+U", "program": "The DFT code for the forces and phonopy 4.13 for the interpolation, with our own scripts for the force constants and sums", "known_error": "In our tests of r²SCAN on magnetic insulators, mostly with a U, the highest optical frequency at Γ, without any longitudinal shift, was typically 1% from the measured one and at worst 35% (17 crystals), and the entropy, which lacks the spins' part, up to 22% too low (4)."}, "notes": ["The force constants are from frozen waves at 6 distinct wavevectors, on a superlattice that is at least 14 Å across.", "The LO–TO splitting is from Born charges and ε∞ found by perturbation theory with PBEsol+U, on the crystal as relaxed in PBEsol+U, with a U of 6.2 eV on Ni, so the longitudinal modes and the highest frequency are less sure than the rest.", "The optical frequencies at Γ are without the shift of the longitudinal modes.", "The sums over the modes are given whether or not the crystal survives to each temperature, and leave out anharmonicity, thermal expansion and the spins' part.", "An instability between the calculated wavevectors could be missed, as could a weak one to a uniform strain.", "The Debye temperature is that of a Debye spectrum with the same mean frequency, and can lie far from the usual one, which rests on the sound waves.", "The dispersion's lines are in the reciprocal axes of the conventional cell, and run from Γ up to the wave that doubles the primitive cell. A point with * is interpolated, which is least sure for the lowest branches, and can make a real mode imaginary. At ζ = 0 the longitudinal modes have their shift for that direction.", "The remaining notes are on the crystal's structure and ground state.", "In our tests on oxides of divalent Mn or Ni, the gap in r²SCAN with a U was mostly too narrow, by up to 1.8 eV.", "r²SCAN+U can choose the wrong magnetic order, or give one to a crystal that really has none."], "values": {"has_imaginary_modes": false, "highest_frequency_cm-1": 660, "optical_frequencies_at_gamma_cm-1": [226, 226, 226, 279, 279, 279, 390, 390, 390, 414, 414, 414, 439, 439, 439, 457, 457, 457, 537, 537, 537], "highest_longitudinal_frequency_at_gamma_cm-1": 659, "frequencies_at_zone_boundary_cm-1": {"X": [170, 170, 206, 206, 237, 315, 315, 331, 340, 342, 377, 377, 422, 422, 424, 424, 447, 454, 482, 482, 501, 501, 573, 616], "M": [212, 218, 218, 264, 271, 306, 306, 327, 354, 354, 370, 377, 384, 384, 415, 421, 436, 457, 457, 465, 560, 560, 579, 583], "R": [221, 221, 221, 270, 270, 270, 281, 281, 358, 358, 358, 365, 365, 368, 368, 368, 475, 475, 475, 553, 568, 568, 568, 580]}, "dispersion_cm-1": {"(ζ, 0, 0)": {"ζ = 0": [0, 0, 0, 226, 226, 226, 279, 279, 279, 390, 390, 400, 414, 414, 439, 439, 439, 457, 457, 457, 536, 537, 537, 659], "ζ = 1/8*": [56, 56, 84, 228, 228, 234, 282, 282, 288, 389, 389, 401, 414, 414, 440, 440, 443, 457, 457, 457, 533, 533, 536, 657], "ζ = 1/4*": [106, 106, 162, 227, 227, 257, 292, 292, 308, 387, 387, 396, 414, 414, 438, 438, 450, 455, 462, 462, 524, 524, 541, 649], "ζ = 3/8*": [148, 148, 217, 217, 218, 291, 307, 307, 330, 376, 381, 381, 417, 417, 431, 431, 450, 454, 473, 473, 511, 511, 558, 631], "ζ = 1/2": [170, 170, 206, 206, 237, 315, 315, 331, 340, 342, 377, 377, 422, 422, 424, 424, 447, 454, 482, 482, 501, 501, 573, 616]}, "(ζ, ζ, 0)": {"ζ = 0": [0, 0, 0, 226, 226, 226, 279, 279, 279, 390, 390, 400, 414, 414, 439, 439, 439, 457, 457, 457, 536, 537, 537, 659], "ζ = 1/8*": [71, 79, 121, 231, 232, 238, 282, 283, 300, 383, 389, 404, 410, 414, 432, 441, 450, 452, 457, 464, 530, 533, 536, 659], "ζ = 1/4": [138, 149, 206, 246, 248, 267, 284, 293, 354, 368, 378, 397, 412, 413, 416, 431, 438, 444, 457, 493, 513, 541, 543, 648], "ζ = 3/8*": [193, 197, 219, 262, 273, 275, 302, 328, 354, 357, 380, 391, 392, 397, 410, 418, 427, 448, 457, 488, 526, 554, 568, 617], "ζ = 1/2": [212, 218, 218, 264, 271, 306, 306, 327, 354, 354, 370, 377, 384, 384, 415, 421, 436, 457, 457, 465, 560, 560, 579, 583]}, "(ζ, ζ, ζ)": {"ζ = 0": [0, 0, 0, 226, 226, 226, 279, 279, 279, 390, 390, 400, 414, 414, 439, 439, 439, 457, 457, 457, 536, 537, 537, 659], "ζ = 1/8*": [89, 89, 148, 232, 232, 247, 276, 301, 301, 383, 383, 409, 409, 410, 432, 432, 447, 460, 460, 462, 530, 534, 534, 660], "ζ = 1/4*": [164, 164, 225, 241, 241, 271, 325, 328, 328, 377, 377, 403, 403, 409, 409, 420, 441, 442, 442, 456, 545, 545, 551, 646], "ζ = 3/8*": [210, 210, 226, 258, 258, 269, 295, 295, 373, 373, 376, 376, 386, 391, 394, 394, 427, 448, 448, 506, 563, 563, 576, 609], "ζ = 1/2": [221, 221, 221, 270, 270, 270, 281, 281, 358, 358, 358, 365, 365, 368, 368, 368, 475, 475, 475, 553, 568, 568, 568, 580]}}, "density_of_states": {"bin_width_cm-1": 40, "percent_of_modes": [0, 0, 1, 2, 4, 9, 9, 7, 5, 16, 20, 9, 3, 7, 4, 3, 1]}, "mean_frequency_cm-1": 381, "mean_frequency_by_element_cm-1": {"Mg": 348, "Ni": 232, "O": 443}, "debye_temperature_of_the_mean_frequency_K": 731, "widest_gap_cm-1": 0, "zero_point_energy_meV_per_atom": 70.9, "vibrational_free_energy_meV_per_atom": {"50 K": 71, "100 K": 70, "200 K": 65, "298 K": 54, "600 K": -17, "1000 K": -167}, "vibrational_entropy_J_per_K_mol_atoms": {"50 K": 0.2, "100 K": 1.8, "200 K": 8.1, "298 K": 14.7, "600 K": 29.6, "1000 K": 41.8}, "isochoric_heat_capacity_J_per_K_mol_atoms": {"50 K": 0.7, "100 K": 4.7, "200 K": 14.0, "298 K": 18.8, "600 K": 23.1, "1000 K": 24.3}, "isochoric_specific_heat_at_298_K_J_per_g_K": 0.768, "mean_on_site_force_constant_N_per_m": {"Mg": 188, "Ni": 209, "O": 194}, "rms_displacement_along_one_axis_at_298_K_Å": {"Mg": 0.063, "Ni": 0.058, "O": 0.063}, "rms_displacement_along_one_axis_at_0_K_Å": {"Mg": 0.047, "Ni": 0.037, "O": 0.051}}, "structure": {"cell": {"a": 4.201}, "sites": [["Mg", "3c", 0, 0.5, 0.5], ["Ni", "1a", 0, 0, 0], ["O", "1b", 0.5, 0.5, 0.5], ["O", "3d", 0.5, 0, 0]], "relaxed_in": "r²SCAN+U (U = 2.4 eV on Ni)", "starting_structure": "a calculated one from the Materials Project"}, "ground_state": {"method": "r²SCAN+U", "program": "dft", "energy_above_hull_meV_per_atom": 0, "magnetic_order": "antiferromagnetic"}, "notes_on_the_results": {"notes": ["The zone's boundary is listed only where a wave doubles the cell. The softest mode there has 74% of its kinetic energy on Ni, 15% on O and 12% on Mg, and moves the atoms mostly across the wavevector. Ni moves furthest.", "The spectrum has no gap wider than 6 cm⁻¹.", "The forces are those of its calculated antiferromagnetic order at 0 K."]}, "run_times": {"this_property": ["r²SCAN+U single point, 6 runs (16 atoms, 4×4×4 k-mesh, spin-polarised): 7 to 21 s each on 4 vCPUs (AMD EPYC), summing to 80 s.", "r²SCAN+U single point, 14 runs (spin-polarised): from 12 s (32 atoms, 32 k-points) to 34 s (64 atoms, 16 k-points) on 16 vCPUs (AMD EPYC), summing to 5.2 min.", "PBEsol+U single point, 2 runs (16 atoms, spin-polarised): 6 s (7×7×7 k-mesh) and 8 s (4×4×4 k-mesh) on 4 vCPUs.", "PBEsol+U relaxation (16 atoms, 4×4×4 k-mesh, spin-polarised, 4 steps): 6 s on 4 vCPUs (AMD EPYC 9R45).", "PBEsol+U single point with band energies, 3 runs (16 atoms, 7×7×7 k-mesh, spin-polarised): from 9 s (bands at 34 k-points) to 12 s (bands at 17 k-points) on 4 vCPUs, summing to 32 s.", "PBEsol+U DFPT permittivity and Born charges with their ground state (16 atoms, 4×4×4 k-mesh, 6×6×6 k-mesh for the field's response in a reduced basis, spin-polarised): 29 s on one H100 GPU.", "phonopy, phonon spectrum and thermal properties from given force constants (8 atoms): 2 s on 4 vCPUs (Intel Xeon).", "phonopy, phonon density of states from given force constants (8 atoms): 2 s on 4 vCPUs (Intel Xeon).", "phonopy, phonon dispersion from given force constants (8 atoms): 1 s on 4 vCPUs (Intel Xeon).", "Together these used 92 vCPU-minutes and 29 s of an H100."]}}